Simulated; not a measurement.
{"property": "adsorption energy", "adsorbate": "ZnEt2", "adsorbate_name": "diethylzinc", "adsorbate_formula": "C4H10Zn", "surface": "bare Rh(111)", "series": ["Adsorption of ZnEt2 on the close-packed faces of bare metals, changing the metal"], "definition": "The energy of the slab with one adsorbate, less those of the relaxed clean slab and the free adsorbate, so that a negative one means binding. It has no zero-point, thermal or spin–orbit term.", "method": "Plane-wave PAW DFT, with a dipole correction and Gaussian smearing of 0.2 eV, extrapolated to none. r²SCAN+rVV10 relaxed the slabs at a cutoff of 570 eV with a shifted 2×2 mesh, and their energies are single points with a Γ-centred 3×3 mesh. rev-vdW-DF2 and vdW-DF2 each relaxed the lowest structure and its references again, with no search of its own (so a looser form may be lower in it) and with the slab scaled to its own lattice, at 510 eV (570 for vdW-DF2). The free adsorbate is in a box, at Γ with 0.01 eV of smearing, relaxed from a conformer that the learned potential OrbMol chose. The DFT code's cutoffs are the middle of a smooth edge, and its single points have its search for lower electronic states. The slab's runs have no spin, though r²SCAN+rVV10 would lower the clean one's free energy at this smearing by 0.10 eV by making it magnetic, which is probably an artefact.", "slab": "The slab was cut from the bulk crystal, with 4 atomic layers. The lowest 2 are held at the bulk's places. Its cell has 64 Rh, and one adsorbate on one side, which is 1.01 per nm².", "search": "The learned potential PET-MAD with D3 and another learned potential proposed poses from 240 starts and 48 further moves. DFT took a few steps in 13 trials, and went on to relax 6. The search was for the whole molecule, and didn't look for its reactions, whose products may lie much lower. Starts were put in contact, so a barrier may lie between the gas and a structure here.", "known_errors": "Against 21 measured energies of atoms, CH₃, CO and NO on late transition metals, most at a higher coverage than ours, r²SCAN+rVV10 failed our check. It missed them by 0.55 eV on average (23% of their mean), always binding too strongly, and changes between like cases by 0.14 eV (38%). The other methods' errors in the energies were 20% in rev-vdW-DF2, 8% in vdW-DF2 and 8% in RPBE. For CO and NO alone r²SCAN+rVV10's error was 51%, and it put CO on another site on 4 of 5 metals where it is measured on top. None of those adsorbates had Zn. Against the RPA on its own structures, on Cu, Ru, Mo and TiN, r²SCAN+rVV10 bound molecules more strongly by 0.42 eV on average (44%, in 38 cases), and atoms and radicals by 0.45 eV (12%, in 17). rev-vdW-DF2 did so by 21% and 13%. In 70 random cases, two searches that were at least as thorough as this one differed by over 0.05 eV in five (by up to 1.2 eV, or about 50%), and in a sixth only one of them found a minimum with the molecule whole. So a lower structure is missed in a few per cent or more. In 25 cases, 1.3 to 2 times the area moved the energy by 0.02 eV on average (1%), and 0.19 at most. On ten metallic faces two more held layers moved CO's and O's energies by 0.06 eV on average (2%), and by 0.13 at most.", "outcome": "No start stayed whole when DFT relaxed it, even one that began with no bond to the surface, so there is no value for the whole adsorbate. The rest is for the lowest product of those starts or of the same at other sites, which needn't be the lowest that there is.", "energy_of_that_product_eV": {"r²SCAN+rVV10": -2.61, "rev-vdW-DF2": -2.23, "vdW-DF2": -1.67}, "agreement": "The 3 functionals agree on the sign. They span 0.94 eV, or 36% of r²SCAN+rVV10's value.", "in_r²SCAN+rVV10": {"geometry": {"about": "A bond here is a distance within 0.4 Å of the sum of two covalent radii, or 0.3 Å with H.", "binding": "It is split into C2H5Zn (bonded to the surface's Rh) and C2H5 (bonded to the surface's Rh). Within the adsorbate 1 Zn–C bond opened.", "bonds_to_the_surface": {"adsorbate Zn (which had bonds to 2 C) to surface Rh": {"ang": [2.56, 2.57, 2.59], "bond_index_ICOBI": [0.18, 0.17, 0.16]}, "adsorbate C (which had bonds to 1 C, 2 H and 1 Zn) to surface Rh": {"ang": [2.1, 2.35], "bond_index_ICOBI": [0.58, 0.19]}, "adsorbate H (which had bonds to 1 C) to surface Rh": {"ang": [1.87], "bond_index_ICOBI": [0.1]}}, "height_of_its_lowest_C_over_the_outermost_Rh_ang": 1.86, "its_most_changed_bonds_free_and_adsorbed_ang": {"C–H": [[1.096, 1.159], [1.092, 1.116], [1.096, 1.093], [1.094, 1.097]], "Zn–C": [[1.93, 1.958]], "C–C": [[1.534, 1.517], [1.534, 1.525]]}, "largest_move_in_the_slab_but_for_H_ang": {"Rh": 0.13}, "shortest_distance_to_its_periodic_images_ang": 5.35}, "rVV10's_term_within_the_whole_eV": -0.62, "bader_charges_e": {"net_on_the_adsorbate's_atoms": 0.14, "at_its_closest_bonds_before_and_after": {"adsorbate Zn (which had bonds to 2 C)": [0.78, 0.58], "adsorbate H (which had bonds to 1 C)": [-0.03, -0.02], "adsorbate C (which had bonds to 1 C, 2 H and 1 Zn)": [-0.31, -0.19], "surface Rh": [-0.06, -0.15]}}, "dipole_of_the_free_adsorbate_debye": 0.04, "work_function_clean_and_covered_eV": [5.23, 4.62], "d_band_centre_of_the_clean_site_from_the_fermi_level_eV": {"Rh": -1.91}, "other_relaxed_structures": [{"binding": "It is split into C2H5Zn (bonded to the surface's Rh) and C2H5 (bonded to the surface's Rh). Within the adsorbate 1 Zn–C bond opened.", "energy_from_the_same_zero_eV": -2.58}], "structure": {"about": "In Å, from the slab's nearest atom, with z along the outward normal.", "cell_ang": [[10.714, 0.0, 0.0], [-5.357, 9.279, 0.0], [0.0, 0.0, 30.0]], "adsorbate": ["Zn 5.36 1.55 1.99", "C 4.56 0.22 4.46", "C 5.36 1.41 3.94", "H 4.62 0.13 5.55", "H 3.50 0.31 4.20", "H 4.92 -0.72 4.03", "H 6.42 1.34 4.24", "H 4.98 2.36 4.34", "C 1.66 -1.48 2.57", "C 1.49 -0.18 1.81", "H 2.70 -1.69 2.79", "H 1.10 -1.46 3.52", "H 1.25 -2.37 2.04", "H 0.37 0.09 1.83", "H 1.90 0.67 2.36"], "nearest_atoms_of_the_slab": ["Rh 0.00 0.00 0.00", "Rh 1.35 -2.39 -0.06", "Rh 2.65 -0.02 0.06", "Rh 6.71 2.30 -0.05", "Rh 4.00 2.30 -0.05", "Rh 5.34 -0.05 -0.05", "Rh 1.34 2.34 -0.08", "Rh 4.04 -2.35 -0.07", "Rh -1.35 -2.36 -0.07", "Rh 0.00 -4.68 -0.06", "Rh -1.35 2.31 -0.07", "Rh 2.69 -4.68 -0.07", "Rh -2.69 -0.03 -0.05"]}}, "as_the_other_functionals_relaxed_it": {"rev-vdW-DF2": {"lattice_longer_by_percent": 0.6, "bond_from_its_C_to_Rh_ang": 2.12}, "vdW-DF2": {"lattice_longer_by_percent": 4.3, "bond_from_its_C_to_Rh_ang": 2.15}}, "orbital_levels_from_the_vacuum_eV": {"about": "An empty level within 1.2 eV of the vacuum is left out.", "r²SCAN+rVV10": {"free_adsorbate": {"highest_filled": -5.64}}}, "runs_below": "They are those on the slab with its adsorbate, and any that ran out of memory. The references' had like inputs, and are left out with their warnings. The first steps were stopped after six on purpose, which the DFT code can call a failure.", "run_times": ["run in the DFT code that needed more memory: 34 s on 8 vCPUs (AMD EPYC).", "relaxations with a learned potential, and not DFT (79 atoms): 19 s on one shared H100.", "search for poses with the learned potential PET-MAD-S 1.6.0 and D3 (79 atoms): 1,210 s on 16 vCPUs (AMD EPYC).", "r²SCAN+rVV10 first steps from several poses in the DFT code, 4 runs (79 atoms): 483 to 1,500 s each on 8 vCPUs (AMD EPYC, Intel Xeon).", "r²SCAN+rVV10 relaxation, 6 runs (79 atoms): 404 to 1,515 s each on 8 vCPUs (AMD EPYC, Intel Xeon).", "r²SCAN+rVV10 single point, 2 runs (79 atoms): 555 to 713 s each on 8 vCPUs (AMD EPYC, Intel Xeon).", "rev-vdW-DF2 relaxation (79 atoms): 761 s on 8 vCPUs (Intel Xeon).", "rev-vdW-DF2 single point (79 atoms): 98 s on 8 vCPUs (AMD EPYC).", "vdW-DF2 relaxation (79 atoms): 704 s on 8 vCPUs (AMD EPYC).", "vdW-DF2 single point (79 atoms): 117 s on 16 vCPUs (Intel Xeon)."]}